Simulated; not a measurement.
{"material": "Pt on InP(001)", "family": "semiconductors under one contact", "design": {"semiconductor": "InP", "face": "(001)", "contact": "Pt"}, "name": "Pt on InP(001)", "semiconductor": "InP", "semiconductor_face": "(001)", "contact": "Pt", "contact_structure": "fcc", "contact_space_group": "Fm-3m", "spin": "none, so any magnetic order is left out", "terminating_element": null, "segregated_element": null, "method": "Periodic cells of alternating semiconductor and contact, each with two interfaces and its own orientation of the contact, which takes the strain. The learned potential PET-MAD chose each cell's endings and arrangement. Our DFT code then relaxed all but the semiconductor's middle in r²SCAN (PAW, 480 eV). A barrier joins r²SCAN's Fermi level to the bulk's HSE06 band edges through the electrostatic potential in that middle, with spin–orbit coupling in the valence edge. It and the interface energy are means of the cell's two interfaces. The interface energy is against the bulk semiconductor and the strained contact, whose strain energy is the learned potential's, at the chemical potentials given, and against the pure element for any added atoms. A relaxation has settled once its forces are under 0.12 eV/Å and the next step promises under 0.03 eV, or once they are under 0.35 eV/Å and two steps have gained under 0.03 eV.", "check_against_measurements": {"summary": "The calculated electron barriers were compared with 84 published values, for cleanly laid metals and a few silicides on 16 semiconductors, and their difference between two semiconductors under one contact was 0.42 eV off (root mean square), or 0.38 eV without two partly finished cases. Diamond, SiC, GaN and ZnO were then set aside, as their barriers had been 0.6 to 1.2 eV off in separate checks of changing the contact, and on the other eleven it was 0.30 eV off, against 0.58 eV for predicting none, with barriers that were 0.16 eV too low on average, and nearly 0.4 eV on ZnS, ZnTe and CdTe. The difference between two contacts on one III–V crystal was worse than predicting none, and so was that between two nitrides or other such compounds on Si or Ge. On Ge, counting a later comparison, six of the seven contacts that were calculated under 0.35 eV measure 0.49 to 0.60. The ordered alloys, InAs, GaSb, AlSb, AlP, BP, BAs, BeTe, CdSe, the polar faces of CdS, compound contacts on any of these but Si and Ge, hole barriers, interface energies and the effect of changing the face are unchecked.", "properties": {"electron barrier": {"bar": "missed, with an error in a change of 0.42 eV, against a bar of 0.40 and 1.50 for predicting no change, once two partly finished cases are counted", "least_change_taken_as_resolved": "0.45 eV"}}, "failed": {"a barrier's change between two contacts on one III–V crystal": "an error in a change of 0.22 eV, against a bar of 0.40 and 0.17 for predicting no change", "a barrier's change between two nitrides or other such compounds on Si or Ge": "an error in a change of 0.36 eV, against a bar of 0.40 and 0.26 for predicting no change"}}, "notes": ["every interface is clean and at 0 K; the search lets the outer 3 to 4 Å of each crystal mix, which for a reactive metal can take up most or all of the contact, as that may be only 11 Å thick", "the search is short and can miss the lowest arrangement, and the barriers have no image lowering or band bending", "the k-mesh is shifted to leave out the zone's centre, so states at a band's very edge aren't sampled; a negative barrier means that the Fermi level lies in the band, and its size is rough", "VASP supplied the band edges' small steps from the k-mesh to the true extrema, and the spin–orbit shift"], "caution": "Some of these results are doubtful; see the notes after them.", "electron_barrier_eV": 0.43, "hole_barrier_eV": 0.9, "hse06_band_gap_eV": 1.34, "interface_energy_J_per_m2": -0.88, "values_are": "means over the cells", "cells_without_a_result": 0, "barrier_standard_error_eV": 0.09, "barrier_standard_error_is": "from the difference between a cell's two interfaces", "chemical_potentials_against_the_elements_eV": {"In": -0.38, "P": -0.38, "Pt": 0.0}, "cells": [{"contact_face": "(110)", "contact_strains_percent": [5.9, -0.1], "area_angstrom2": 69.7, "formula": "In32P38Pt61", "electron_barrier_eV": 0.57, "hole_barrier_eV": 0.77, "interface_energy_J_per_m2": -1.17, "rough_electron_barriers_at_the_semiconductors_upper_and_lower_faces_from_the_field_in_its_middle_eV": [0.73, 0.4], "k_mesh": [4, 4, 1], "largest_force_eV_per_angstrom": 0.049, "relaxation_settled": true, "thickest_mixed_layer_angstrom": 5.3, "contact_atoms": 61, "contact_atoms_over_3.6_angstrom_from_the_semiconductors": 16, "structure_from_the_learned_potential": {"lattice_angstrom": [[8.349, 0.0, 0.0], [0.0, 8.349, 0.0], [0.867, 3.472, 38.461]], "species": ["Pt", "Pt", "Pt", "Pt", "Pt", "P", "P", "P", "P", "Pt", "Pt", "Pt", "Pt", "Pt", "Pt", "Pt", "Pt", "In", "P", "In", "Pt", "Pt", "Pt", "In", "In", "Pt", "Pt", "Pt", "P", "P", "P", "P", "In", "In", "In", "In", "P", "P", "P", "P", "In", "In", "In", "In", "P", "P", "P", "P", "In", "In", "In", "In", "P", "P", "P", "P", "In", "In", "In", "In", "P", "P", "P", "P", "In", "In", "In", "In", "P", "P", "P", "P", "In", "In", "In", "In", "P", "P", "P", "P", "Pt", "In", "In", "In", "In", "P", "Pt", "Pt", "P", "Pt", "Pt", "P", "Pt", "Pt", "Pt", "P", "Pt", "Pt", "Pt", "Pt", "P", "Pt", "Pt", "Pt", "Pt", "Pt", "Pt", "Pt", "Pt", "Pt", "Pt", "Pt", "Pt", "Pt", "Pt", "Pt", "Pt", "Pt", "Pt", "Pt", "Pt", "Pt", "Pt", "Pt", "Pt", "Pt", "Pt", "Pt", "Pt", "Pt", "Pt"], "cartesian_positions_angstrom": [[1.045, 5.008, -15.728], [4.946, 5.157, -15.729], [5.428, 7.98, -15.599], [0.923, 7.795, -15.604], [0.752, 2.218, -15.434], [7.17, 5.069, -15.154], [3.101, 8.211, -15.16], [7.325, 0.765, -14.838], [3.035, 4.364, -14.739], [6.075, 2.67, -14.656], [3.275, 2.103, -14.284], [6.148, 6.271, -13.407], [2.027, 6.094, -13.341], [8.23, 4.326, -13.132], [4.151, 7.993, -13.161], [8.224, 8.028, -13.067], [4.352, 4.142, -12.784], [1.089, 2.01, -12.523], [6.428, 3.099, -12.414], [4.04, 1.695, -11.479], [2.045, 8.003, -11.229], [1.997, 4.449, -11.148], [6.191, 7.795, -11.074], [3.978, 6.243, -10.983], [0.107, 6.278, -10.939], [6.257, 4.905, -10.87], [6.354, 2.153, -10.215], [1.946, 2.047, -9.841], [6.255, 0.248, -8.934], [2.051, 8.349, -8.891], [2.094, 4.075, -8.871], [6.305, 3.972, -8.788], [4.184, 4.173, -7.388], [4.174, 8.367, -7.439], [0.04, 4.171, -7.354], [-0.038, 8.355, -7.422], [4.182, 6.28, -5.923], [4.17, 2.081, -5.896], [-0.005, 6.279, -5.904], [0.005, 2.07, -5.883], [6.262, 2.087, -4.428], [6.262, 6.262, -4.428], [2.087, 2.087, -4.428], [2.087, 6.262, -4.428], [6.262, 4.174, -2.952], [6.262, 0.0, -2.952], [2.087, 4.174, -2.952], [2.087, 0.0, -2.952], [0.0, 8.349, -1.476], [0.0, 4.174, -1.476], [4.174, 8.349, -1.476], [4.174, 4.174, -1.476], [0.0, 2.087, 0.0], [0.0, 6.262, 0.0], [4.174, 2.087, 0.0], [4.174, 6.262, 0.0], [2.087, 6.262, 1.476], [2.087, 2.087, 1.476], [6.262, 6.262, 1.476], [6.262, 2.087, 1.476], [2.087, 0.0, 2.952], [2.087, 4.174, 2.952], [6.262, 0.0, 2.952], [6.262, 4.174, 2.952], [4.174, 4.174, 4.428], [4.174, 8.349, 4.428], [0.0, 4.174, 4.428], [0.0, 0.0, 4.428], [4.181, 6.258, 5.922], [4.199, 2.087, 5.905], [-0.039, 6.252, 5.889], [-0.005, 2.097, 5.876], [6.287, 2.033, 7.399], [6.266, 6.295, 7.447], [2.08, 2.124, 7.346], [2.048, 6.234, 7.352], [2.132, 8.356, 8.744], [6.11, 4.142, 8.856], [1.969, 4.176, 8.885], [6.577, 0.014, 8.948], [0.306, 0.141, 10.121], [4.319, 0.121, 10.177], [8.166, 4.042, 10.321], [4.053, 4.152, 10.439], [1.77, 6.511, 11.529], [1.359, 1.46, 11.653], [4.38, 6.412, 11.902], [3.605, 2.013, 11.967], [6.376, 7.125, 12.653], [7.989, 2.631, 12.67], [7.948, 5.389, 12.653], [5.719, 2.086, 12.766], [0.118, 8.181, 12.954], [3.359, 4.541, 13.497], [3.044, 8.118, 13.635], [1.17, 4.324, 13.944], [5.783, 0.346, 14.281], [2.034, 2.265, 14.313], [5.771, 5.852, 14.466], [5.98, 3.222, 14.646], [1.322, 0.131, 15.074], [7.974, 7.14, 15.69], [8.029, 1.65, 15.776], [8.25, 4.472, 15.774], [4.038, 1.64, 15.985], [3.947, 7.144, 15.966], [3.938, 4.413, 16.07], [6.092, 5.8, 17.247], [1.865, 5.763, 17.236], [6.057, 0.258, 17.235], [1.979, 0.187, 17.235], [6.094, 3.016, 17.355], [1.864, 2.982, 17.215], [3.982, 7.178, 18.66], [8.147, 7.181, 18.554], [3.958, 1.653, 18.73], [8.149, 1.618, 18.597], [3.956, 4.419, 18.74], [8.157, 4.422, 18.565], [1.83, 0.272, 19.951], [6.059, 0.281, 19.968], [1.854, 3.029, 19.987], [6.07, 3.075, 20.054], [1.881, 5.839, 20.071], [6.063, 5.867, 20.055], [8.132, 1.612, 21.415], [3.946, 1.815, 21.456], [8.136, 4.427, 21.283], [4.02, 4.64, 21.431], [8.104, 7.16, 21.373], [3.944, 7.304, 21.331]]}, "structure_relaxed_in_r2scan": {"lattice_angstrom": [[8.349, 0.0, 0.0], [0.0, 8.349, 0.0], [0.931, 3.44, 38.466]], "species": ["Pt", "Pt", "Pt", "Pt", "Pt", "P", "P", "P", "P", "Pt", "Pt", "Pt", "Pt", "Pt", "Pt", "Pt", "Pt", "In", "P", "In", "Pt", "Pt", "Pt", "In", "In", "Pt", "Pt", "Pt", "P", "P", "P", "P", "In", "In", "In", "In", "P", "P", "P", "P", "In", "In", "In", "In", "P", "P", "P", "P", "In", "In", "In", "In", "P", "P", "P", "P", "In", "In", "In", "In", "P", "P", "P", "P", "In", "In", "In", "In", "P", "P", "P", "P", "In", "In", "In", "In", "P", "P", "P", "P", "Pt", "In", "In", "In", "In", "P", "Pt", "Pt", "P", "Pt", "Pt", "P", "Pt", "Pt", "Pt", "P", "Pt", "Pt", "Pt", "Pt", "P", "Pt", "Pt", "Pt", "Pt", "Pt", "Pt", "Pt", "Pt", "Pt", "Pt", "Pt", "Pt", "Pt", "Pt", "Pt", "Pt", "Pt", "Pt", "Pt", "Pt", "Pt", "Pt", "Pt", "Pt", "Pt", "Pt", "Pt", "Pt", "Pt", "Pt"], "cartesian_positions_angstrom": [[1.028, 4.903, -15.744], [4.955, 5.096, -15.795], [5.453, 7.924, -15.583], [0.95, 7.724, -15.626], [0.77, 2.127, -15.407], [7.173, 5.101, -15.156], [3.1, 8.221, -15.191], [7.259, 0.783, -14.809], [3.049, 4.359, -14.789], [6.056, 2.715, -14.662], [3.287, 2.112, -14.311], [6.146, 6.272, -13.422], [2.049, 6.057, -13.388], [8.234, 4.376, -13.084], [4.103, 7.938, -13.198], [8.243, 7.988, -13.116], [4.333, 4.16, -12.8], [1.072, 2.017, -12.55], [6.424, 3.144, -12.435], [4.04, 1.672, -11.542], [2.035, 8.0, -11.251], [1.984, 4.501, -11.137], [6.161, 7.818, -11.103], [3.972, 6.246, -10.92], [0.077, 6.329, -10.874], [6.251, 4.905, -10.859], [6.349, 2.17, -10.272], [1.969, 2.078, -9.886], [6.27, 0.288, -8.962], [2.07, 8.403, -8.918], [2.091, 4.07, -8.862], [6.308, 3.951, -8.785], [4.176, 4.158, -7.376], [4.186, 8.376, -7.443], [0.046, 4.162, -7.337], [-0.016, 8.355, -7.428], [4.186, 6.281, -5.941], [4.17, 2.074, -5.9], [-0.008, 6.28, -5.917], [0.003, 2.061, -5.895], [6.262, 2.087, -4.428], [6.262, 6.262, -4.428], [2.087, 2.087, -4.428], [2.087, 6.262, -4.428], [6.262, 4.174, -2.952], [6.262, 0.0, -2.952], [2.087, 4.174, -2.952], [2.087, 0.0, -2.952], [0.0, 8.349, -1.476], [0.0, 4.174, -1.476], [4.174, 8.349, -1.476], [4.174, 4.174, -1.476], [0.0, 2.087, 0.0], [0.0, 6.262, 0.0], [4.174, 2.087, 0.0], [4.174, 6.262, 0.0], [2.087, 6.262, 1.476], [2.087, 2.087, 1.476], [6.262, 6.262, 1.476], [6.262, 2.087, 1.476], [2.087, 0.0, 2.952], [2.087, 4.174, 2.952], [6.262, 0.0, 2.952], [6.262, 4.174, 2.952], [4.174, 4.174, 4.428], [4.174, 8.349, 4.428], [0.0, 4.174, 4.428], [0.0, 0.0, 4.428], [4.188, 6.269, 5.943], [4.202, 2.085, 5.904], [-0.034, 6.262, 5.891], [-0.004, 2.098, 5.87], [6.296, 2.038, 7.394], [6.286, 6.336, 7.463], [2.081, 2.13, 7.328], [2.042, 6.28, 7.364], [2.118, 8.405, 8.796], [6.141, 4.158, 8.841], [1.959, 4.183, 8.86], [6.624, 0.048, 8.966], [0.332, 0.249, 10.225], [4.352, 0.114, 10.172], [8.179, 3.916, 10.318], [4.064, 4.19, 10.376], [1.666, 6.47, 11.488], [1.561, 1.27, 11.86], [4.264, 6.399, 11.894], [3.733, 2.092, 11.948], [6.275, 7.015, 12.649], [8.105, 2.53, 12.681], [7.881, 5.316, 12.611], [5.822, 2.118, 12.751], [-0.057, 8.092, 13.013], [3.316, 4.575, 13.591], [2.812, 8.206, 13.525], [1.118, 4.344, 13.941], [5.601, 0.317, 14.149], [1.996, 2.333, 14.446], [5.748, 5.783, 14.496], [6.002, 3.167, 14.694], [1.185, 0.171, 15.11], [7.83, 7.181, 15.708], [7.968, 1.683, 15.877], [8.274, 4.556, 15.798], [4.015, 1.61, 15.996], [3.865, 7.149, 15.837], [3.938, 4.394, 16.122], [6.068, 5.786, 17.29], [1.877, 5.759, 17.263], [5.985, 0.227, 17.239], [1.968, 0.187, 17.212], [6.074, 3.026, 17.396], [1.856, 3.0, 17.264], [3.973, 7.142, 18.592], [8.164, 7.176, 18.537], [3.99, 1.631, 18.722], [8.156, 1.598, 18.627], [4.008, 4.408, 18.78], [8.175, 4.41, 18.601], [1.875, 0.227, 19.93], [6.089, 0.233, 19.923], [1.906, 2.99, 19.994], [6.138, 3.066, 20.083], [1.907, 5.808, 20.06], [6.15, 5.83, 20.062], [8.187, 1.548, 21.404], [4.039, 1.799, 21.436], [8.24, 4.362, 21.327], [4.083, 4.642, 21.445], [8.154, 7.111, 21.377], [3.981, 7.288, 21.254]]}}, {"contact_face": "(100)", "contact_strains_percent": [-0.1, -0.1], "area_angstrom2": 69.7, "formula": "In33P36Pt64", "electron_barrier_eV": 0.28, "hole_barrier_eV": 1.05, "interface_energy_J_per_m2": -0.67, "rough_electron_barriers_at_the_semiconductors_upper_and_lower_faces_from_the_field_in_its_middle_eV": [0.42, 0.15], "k_mesh": [4, 4, 1], "largest_force_eV_per_angstrom": 0.043, "relaxation_settled": true, "thickest_mixed_layer_angstrom": 3.5, "contact_atoms": 64, "contact_atoms_over_3.6_angstrom_from_the_semiconductors": 24, "structure_from_the_learned_potential": {"lattice_angstrom": [[8.349, 0.0, 0.0], [0.0, 8.349, 0.0], [3.98, -1.553, 38.511]], "species": ["Pt", "Pt", "Pt", "Pt", "Pt", "Pt", "Pt", "Pt", "Pt", "P", "P", "P", "P", "In", "Pt", "Pt", "Pt", "Pt", "Pt", "Pt", "Pt", "Pt", "Pt", "In", "In", "In", "In", "P", "P", "P", "P", "In", "In", "In", "In", "P", "P", "P", "P", "In", "In", "In", "In", "P", "P", "P", "P", "In", "In", "In", "In", "P", "P", "P", "P", "In", "In", "In", "In", "P", "P", "P", "P", "In", "In", "In", "In", "P", "P", "P", "P", "In", "In", "In", "In", "P", "P", "P", "P", "In", "In", "In", "In", "Pt", "Pt", "Pt", "Pt", "Pt", "Pt", "Pt", "Pt", "Pt", "P", "P", "Pt", "P", "P", "Pt", "Pt", "Pt", "Pt", "Pt", "Pt", "Pt", "Pt", "Pt", "Pt", "Pt", "Pt", "Pt", "Pt", "Pt", "Pt", "Pt", "Pt", "Pt", "Pt", "Pt", "Pt", "Pt", "Pt", "Pt", "Pt", "Pt", "Pt", "Pt", "Pt", "Pt", "Pt", "Pt", "Pt", "Pt", "Pt"], "cartesian_positions_angstrom": [[2.486, 4.172, -15.384], [2.486, 6.944, -15.35], [2.483, 1.401, -15.358], [5.35, 4.169, -15.263], [5.198, 6.938, -15.287], [5.194, 1.401, -15.294], [8.063, 4.17, -15.235], [7.989, 6.902, -15.172], [7.984, 1.434, -15.186], [1.135, 8.347, -14.147], [6.525, 8.345, -14.018], [3.881, 4.17, -13.518], [0.191, 4.171, -13.069], [3.781, 8.344, -12.924], [2.216, 2.684, -12.887], [2.224, 5.668, -12.876], [5.094, 5.92, -12.746], [5.09, 2.416, -12.75], [7.879, 6.135, -12.211], [7.878, 2.206, -12.216], [1.306, 8.347, -11.912], [6.334, 8.346, -11.746], [3.74, 4.169, -10.82], [1.547, 2.243, -10.335], [1.54, 6.105, -10.328], [5.946, 5.928, -10.264], [5.949, 2.411, -10.268], [6.129, 8.343, -9.114], [1.907, 8.349, -9.064], [2.276, 4.173, -8.839], [6.434, 4.168, -8.54], [4.275, 4.172, -7.2], [4.065, 8.347, -7.581], [0.202, 4.172, -7.208], [-0.153, 8.348, -7.533], [4.158, 6.349, -5.923], [4.158, 1.994, -5.922], [0.011, 6.339, -5.91], [0.01, 2.006, -5.909], [6.262, 2.087, -4.428], [6.262, 6.262, -4.428], [2.087, 2.087, -4.428], [2.087, 6.262, -4.428], [6.262, 4.174, -2.952], [6.262, 0.0, -2.952], [2.087, 4.174, -2.952], [2.087, 0.0, -2.952], [0.0, 8.349, -1.476], [0.0, 4.174, -1.476], [4.174, 8.349, -1.476], [4.174, 4.174, -1.476], [0.0, 2.087, 0.0], [0.0, 6.262, 0.0], [4.174, 2.087, 0.0], [4.174, 6.262, 0.0], [2.087, 6.262, 1.476], [2.087, 2.087, 1.476], [6.262, 6.262, 1.476], [6.262, 2.087, 1.476], [2.087, 0.0, 2.952], [2.087, 4.174, 2.952], [6.262, 0.0, 2.952], [6.262, 4.174, 2.952], [4.174, 4.174, 4.428], [4.174, 8.349, 4.428], [0.0, 4.174, 4.428], [0.0, 0.0, 4.428], [4.216, 6.247, 5.886], [4.126, 2.12, 5.93], [0.024, 6.237, 5.914], [-0.013, 2.098, 5.899], [6.248, 2.063, 7.364], [6.285, 6.143, 7.393], [2.023, 2.094, 7.43], [2.138, 6.176, 7.359], [2.113, -0.056, 8.754], [6.202, -0.032, 8.778], [6.285, 4.131, 8.975], [2.171, 4.171, 9.037], [0.17, 7.763, 10.311], [4.108, 7.946, 10.349], [4.261, 3.485, 10.503], [0.037, 3.125, 10.589], [6.537, 1.08, 10.852], [1.36, 5.402, 10.928], [6.804, 5.331, 10.968], [4.08, 5.796, 11.971], [4.201, 1.464, 12.352], [2.376, 7.796, 12.539], [0.303, 1.374, 12.597], [2.286, 3.434, 12.675], [8.215, 6.774, 12.864], [6.048, 6.141, 13.112], [6.424, 1.659, 13.136], [5.395, 3.786, 13.216], [2.01, 5.606, 13.315], [2.289, 1.337, 13.905], [6.297, 8.113, 14.46], [3.599, 5.463, 15.044], [0.853, 2.694, 15.171], [0.775, 8.228, 15.132], [3.677, 8.209, 15.123], [3.7, 2.681, 15.192], [0.792, 5.421, 15.217], [6.401, 5.393, 15.221], [6.512, 2.495, 15.272], [7.806, 1.207, 17.185], [7.74, 6.83, 17.125], [7.799, 4.029, 17.199], [5.031, 1.199, 17.173], [5.001, 6.822, 17.127], [5.01, 4.036, 17.193], [2.251, 1.249, 17.215], [2.227, 6.829, 17.172], [2.246, 4.05, 17.201], [6.407, 8.193, 19.143], [6.41, 5.399, 19.174], [6.428, 2.612, 19.156], [3.623, 8.197, 19.155], [3.616, 5.409, 19.181], [3.639, 2.64, 19.198], [0.833, 8.196, 19.147], [0.842, 5.402, 19.182], [0.872, 2.636, 19.183], [5.006, 6.802, 21.093], [5.028, 4.013, 21.173], [5.021, 1.227, 21.166], [2.242, 6.804, 21.126], [2.275, 4.007, 21.217], [2.274, 1.234, 21.2], [7.817, 6.799, 21.12], [7.844, 4.014, 21.168], [7.845, 1.222, 21.154]]}, "structure_relaxed_in_r2scan": {"lattice_angstrom": [[8.349, 0.0, 0.0], [0.0, 8.349, 0.0], [3.953, -1.54, 38.613]], "species": ["Pt", "Pt", "Pt", "Pt", "Pt", "Pt", "Pt", "Pt", "Pt", "P", "P", "P", "P", "In", "Pt", "Pt", "Pt", "Pt", "Pt", "Pt", "Pt", "Pt", "Pt", "In", "In", "In", "In", "P", "P", "P", "P", "In", "In", "In", "In", "P", "P", "P", "P", "In", "In", "In", "In", "P", "P", "P", "P", "In", "In", "In", "In", "P", "P", "P", "P", "In", "In", "In", "In", "P", "P", "P", "P", "In", "In", "In", "In", "P", "P", "P", "P", "In", "In", "In", "In", "P", "P", "P", "P", "In", "In", "In", "In", "Pt", "Pt", "Pt", "Pt", "Pt", "Pt", "Pt", "Pt", "Pt", "P", "P", "Pt", "P", "P", "Pt", "Pt", "Pt", "Pt", "Pt", "Pt", "Pt", "Pt", "Pt", "Pt", "Pt", "Pt", "Pt", "Pt", "Pt", "Pt", "Pt", "Pt", "Pt", "Pt", "Pt", "Pt", "Pt", "Pt", "Pt", "Pt", "Pt", "Pt", "Pt", "Pt", "Pt", "Pt", "Pt", "Pt", "Pt", "Pt"], "cartesian_positions_angstrom": [[2.472, 4.181, -15.467], [2.477, 6.93, -15.48], [2.474, 1.432, -15.462], [5.413, 4.174, -15.355], [5.174, 6.94, -15.315], [5.169, 1.414, -15.319], [8.092, 4.17, -15.254], [7.959, 6.89, -15.174], [7.963, 1.454, -15.181], [1.163, 8.35, -14.328], [6.492, 8.359, -14.093], [3.913, 4.167, -13.641], [0.196, 4.164, -13.084], [3.791, 8.329, -12.825], [2.188, 2.734, -12.919], [2.214, 5.642, -12.902], [5.06, 5.901, -12.733], [5.042, 2.419, -12.732], [7.898, 6.135, -12.234], [7.882, 2.199, -12.231], [1.244, 8.349, -12.107], [6.388, 8.337, -11.839], [3.73, 4.158, -10.803], [1.622, 2.176, -10.369], [1.619, 6.174, -10.36], [5.981, 5.95, -10.271], [5.969, 2.385, -10.269], [6.15, 8.344, -9.076], [1.954, 8.352, -8.986], [2.211, 4.175, -8.88], [6.398, 4.17, -8.558], [4.219, 4.176, -7.249], [4.102, 8.349, -7.529], [0.178, 4.174, -7.23], [-0.135, 8.349, -7.507], [4.162, 6.329, -5.912], [4.162, 2.02, -5.913], [0.011, 6.329, -5.901], [0.01, 2.019, -5.901], [6.262, 2.087, -4.428], [6.262, 6.262, -4.428], [2.087, 2.087, -4.428], [2.087, 6.262, -4.428], [6.262, 4.174, -2.952], [6.262, 0.0, -2.952], [2.087, 4.174, -2.952], [2.087, 0.0, -2.952], [0.0, 8.349, -1.476], [0.0, 4.174, -1.476], [4.174, 8.349, -1.476], [4.174, 4.174, -1.476], [0.0, 2.087, 0.0], [0.0, 6.262, 0.0], [4.174, 2.087, 0.0], [4.174, 6.262, 0.0], [2.087, 6.262, 1.476], [2.087, 2.087, 1.476], [6.262, 6.262, 1.476], [6.262, 2.087, 1.476], [2.087, 0.0, 2.952], [2.087, 4.174, 2.952], [6.262, 0.0, 2.952], [6.262, 4.174, 2.952], [4.174, 4.174, 4.428], [4.174, 8.349, 4.428], [0.0, 4.174, 4.428], [0.0, 0.0, 4.428], [4.259, 6.251, 5.881], [4.107, 2.12, 5.919], [0.042, 6.238, 5.905], [-0.039, 2.096, 5.896], [6.217, 2.043, 7.364], [6.328, 6.161, 7.418], [2.005, 2.104, 7.423], [2.174, 6.159, 7.332], [2.067, -0.067, 8.716], [6.116, -0.035, 8.803], [6.323, 4.115, 8.945], [2.222, 4.172, 9.02], [0.204, 7.694, 10.334], [4.033, 7.916, 10.315], [4.299, 3.466, 10.47], [0.034, 3.131, 10.599], [6.628, 1.045, 10.852], [1.436, 5.344, 10.953], [6.772, 5.3, 10.986], [4.063, 5.779, 11.943], [4.214, 1.41, 12.288], [2.365, 7.768, 12.612], [0.31, 1.436, 12.653], [2.374, 3.411, 12.732], [8.245, 6.67, 12.843], [6.034, 6.115, 13.09], [6.42, 1.683, 13.108], [5.341, 3.75, 13.243], [2.03, 5.565, 13.385], [2.304, 1.331, 13.963], [6.206, 8.093, 14.289], [3.592, 5.466, 15.088], [0.834, 2.682, 15.232], [0.714, 8.22, 15.111], [3.68, 8.216, 15.16], [3.689, 2.663, 15.291], [0.764, 5.403, 15.25], [6.407, 5.362, 15.196], [6.508, 2.445, 15.278], [7.803, 1.178, 17.228], [7.726, 6.833, 17.132], [7.784, 4.031, 17.244], [5.038, 1.189, 17.241], [5.014, 6.835, 17.13], [5.029, 4.048, 17.214], [2.238, 1.235, 17.26], [2.224, 6.85, 17.195], [2.25, 4.056, 17.236], [6.416, 8.194, 19.187], [6.411, 5.405, 19.212], [6.428, 2.63, 19.202], [3.618, 8.206, 19.179], [3.624, 5.424, 19.181], [3.637, 2.664, 19.231], [0.839, 8.198, 19.182], [0.846, 5.417, 19.195], [0.873, 2.647, 19.22], [4.98, 6.82, 21.116], [4.994, 4.034, 21.196], [4.985, 1.239, 21.175], [2.25, 6.823, 21.16], [2.278, 4.036, 21.258], [2.273, 1.238, 21.247], [7.828, 6.816, 21.142], [7.859, 4.023, 21.198], [7.854, 1.232, 21.192]]}}, {"contact_face": "(100)", "contact_strains_percent": [5.9, 5.9], "area_angstrom2": 69.7, "formula": "In33P38Pt64", "electron_barrier_eV": 0.45, "hole_barrier_eV": 0.88, "interface_energy_J_per_m2": -0.82, "rough_electron_barriers_at_the_semiconductors_upper_and_lower_faces_from_the_field_in_its_middle_eV": [0.59, 0.32], "k_mesh": [4, 4, 1], "largest_force_eV_per_angstrom": 0.085, "relaxation_settled": true, "thickest_mixed_layer_angstrom": 6.4, "contact_atoms": 64, "contact_atoms_over_3.6_angstrom_from_the_semiconductors": 23, "structure_from_the_learned_potential": {"lattice_angstrom": [[8.349, 0.0, 0.0], [0.0, 8.349, 0.0], [1.334, -0.593, 39.676]], "species": ["P", "P", "P", "Pt", "Pt", "Pt", "Pt", "Pt", "Pt", "Pt", "P", "Pt", "In", "Pt", "P", "Pt", "Pt", "Pt", "Pt", "In", "Pt", "Pt", "In", "In", "In", "Pt", "P", "P", "P", "P", "In", "In", "In", "In", "P", "P", "P", "P", "In", "In", "In", "In", "P", "P", "P", "P", "In", "In", "In", "In", "P", "P", "P", "P", "In", "In", "In", "In", "P", "P", "P", "P", "In", "In", "In", "In", "P", "P", "P", "P", "In", "In", "In", "In", "P", "P", "P", "P", "In", "In", "In", "In", "P", "Pt", "Pt", "Pt", "Pt", "Pt", "Pt", "Pt", "Pt", "P", "P", "P", "P", "Pt", "Pt", "Pt", "Pt", "Pt", "Pt", "Pt", "Pt", "Pt", "Pt", "Pt", "Pt", "Pt", "Pt", "Pt", "Pt", "Pt", "Pt", "Pt", "Pt", "Pt", "Pt", "Pt", "Pt", "Pt", "Pt", "Pt", "Pt", "Pt", "Pt", "Pt", "Pt", "Pt", "Pt", "Pt", "Pt", "Pt", "Pt", "Pt", "Pt"], "cartesian_positions_angstrom": [[3.821, 6.017, -16.556], [1.119, 3.109, -15.587], [7.237, 7.026, -15.448], [4.155, 1.496, -15.3], [6.036, 3.513, -15.19], [6.812, 0.859, -15.016], [8.347, 5.116, -14.798], [2.733, 4.51, -14.667], [1.293, 1.042, -14.609], [3.111, 7.313, -14.83], [4.676, 3.998, -13.427], [7.133, 7.12, -12.964], [4.96, 0.364, -12.947], [3.145, 2.33, -12.893], [0.725, 0.031, -12.622], [6.852, 4.438, -12.631], [1.506, 6.194, -12.823], [7.506, 1.709, -12.543], [4.284, 6.141, -12.571], [0.952, 3.628, -11.962], [2.645, -0.001, -11.327], [4.697, 3.743, -11.014], [6.26, 6.21, -10.565], [2.67, 5.893, -10.356], [6.433, 1.883, -10.204], [2.537, 2.365, -10.094], [2.184, 0.363, -9.024], [6.066, 4.15, -8.921], [6.298, 8.149, -8.836], [2.088, 4.107, -8.721], [4.15, 4.175, -7.231], [4.168, 8.361, -7.426], [-0.1, 4.162, -7.425], [0.107, 8.325, -7.486], [4.169, 6.318, -5.879], [4.186, 2.044, -5.866], [0.003, 6.264, -5.944], [-0.01, 2.057, -5.948], [6.262, 2.087, -4.428], [6.262, 6.262, -4.428], [2.087, 2.087, -4.428], [2.087, 6.262, -4.428], [6.262, 4.174, -2.952], [6.262, 0.0, -2.952], [2.087, 4.174, -2.952], [2.087, 0.0, -2.952], [0.0, 8.349, -1.476], [0.0, 4.174, -1.476], [4.174, 8.349, -1.476], [4.174, 4.174, -1.476], [0.0, 2.087, 0.0], [0.0, 6.262, 0.0], [4.174, 2.087, 0.0], [4.174, 6.262, 0.0], [2.087, 6.262, 1.476], [2.087, 2.087, 1.476], [6.262, 6.262, 1.476], [6.262, 2.087, 1.476], [2.087, 0.0, 2.952], [2.087, 4.174, 2.952], [6.262, 0.0, 2.952], [6.262, 4.174, 2.952], [4.174, 4.174, 4.428], [4.174, 8.349, 4.428], [0.0, 4.174, 4.428], [0.0, 0.0, 4.428], [4.177, 6.26, 5.889], [4.172, 2.087, 5.924], [-0.007, 6.257, 5.863], [0.001, 2.092, 5.936], [6.248, 2.101, 7.43], [6.278, 6.266, 7.345], [2.097, 2.089, 7.439], [2.064, 6.239, 7.327], [2.1, 8.285, 8.83], [6.323, 8.317, 8.862], [2.106, 4.218, 8.871], [6.289, 4.23, 8.886], [4.212, 7.959, 10.271], [4.201, 4.639, 10.334], [0.088, 8.206, 10.425], [0.054, 4.236, 10.417], [2.583, 1.927, 11.601], [0.318, 2.143, 12.136], [3.957, 6.361, 12.482], [0.372, 6.046, 12.476], [6.773, 4.095, 12.616], [4.446, 0.793, 12.683], [1.878, 8.282, 12.746], [7.104, 8.226, 12.723], [3.849, 3.495, 12.72], [6.265, 2.021, 13.33], [6.187, 6.234, 13.242], [2.085, 4.823, 13.293], [1.31, 1.129, 14.673], [1.037, 3.445, 14.868], [5.27, 7.457, 14.991], [1.084, 7.217, 15.174], [5.35, 3.284, 15.129], [7.315, 5.378, 15.128], [3.23, 5.46, 15.119], [3.495, 1.263, 15.221], [7.407, 1.226, 15.205], [1.04, 5.267, 17.022], [7.384, 3.28, 17.059], [1.24, 1.167, 17.03], [7.398, 7.39, 17.033], [5.265, 5.386, 16.975], [3.201, 3.339, 16.96], [5.436, 1.138, 17.1], [3.322, 7.467, 17.001], [7.334, 5.348, 18.858], [5.234, 3.343, 18.796], [7.54, 1.118, 18.834], [5.375, 7.416, 18.889], [3.177, 5.357, 18.778], [1.133, 3.23, 18.83], [3.297, 1.203, 18.818], [1.222, 7.386, 18.807], [5.2, 5.334, 20.681], [3.184, 3.282, 20.655], [5.37, 1.271, 20.528], [3.238, 7.395, 20.651], [1.097, 5.323, 20.65], [7.356, 3.296, 20.568], [1.283, 1.125, 20.654], [7.593, 7.386, 20.648], [2.923, 5.288, 22.678], [0.997, 3.172, 22.463], [3.436, 1.166, 22.511], [1.403, 7.541, 22.648], [7.406, 5.262, 22.684], [5.362, 3.187, 22.581], [7.446, 1.193, 22.301], [5.48, 7.566, 22.317]]}, "structure_relaxed_in_r2scan": {"lattice_angstrom": [[8.349, 0.0, 0.0], [0.0, 8.349, 0.0], [1.365, -0.589, 39.646]], "species": ["P", "P", "P", "Pt", "Pt", "Pt", "Pt", "Pt", "Pt", "Pt", "P", "Pt", "In", "Pt", "P", "Pt", "Pt", "Pt", "Pt", "In", "Pt", "Pt", "In", "In", "In", "Pt", "P", "P", "P", "P", "In", "In", "In", "In", "P", "P", "P", "P", "In", "In", "In", "In", "P", "P", "P", "P", "In", "In", "In", "In", "P", "P", "P", "P", "In", "In", "In", "In", "P", "P", "P", "P", "In", "In", "In", "In", "P", "P", "P", "P", "In", "In", "In", "In", "P", "P", "P", "P", "In", "In", "In", "In", "P", "Pt", "Pt", "Pt", "Pt", "Pt", "Pt", "Pt", "Pt", "P", "P", "P", "P", "Pt", "Pt", "Pt", "Pt", "Pt", "Pt", "Pt", "Pt", "Pt", "Pt", "Pt", "Pt", "Pt", "Pt", "Pt", "Pt", "Pt", "Pt", "Pt", "Pt", "Pt", "Pt", "Pt", "Pt", "Pt", "Pt", "Pt", "Pt", "Pt", "Pt", "Pt", "Pt", "Pt", "Pt", "Pt", "Pt", "Pt", "Pt", "Pt", "Pt"], "cartesian_positions_angstrom": [[3.791, 6.009, -16.469], [1.058, 3.125, -15.574], [7.202, 6.982, -15.555], [4.134, 1.487, -15.317], [6.015, 3.451, -15.182], [6.764, 0.775, -15.035], [8.335, 5.152, -14.838], [2.727, 4.484, -14.667], [1.277, 1.051, -14.608], [3.068, 7.315, -14.8], [4.676, 4.008, -13.439], [7.156, 7.116, -12.962], [4.968, 0.362, -12.95], [3.135, 2.325, -12.936], [0.714, 0.039, -12.643], [6.846, 4.452, -12.648], [1.513, 6.197, -12.815], [7.521, 1.719, -12.592], [4.267, 6.143, -12.572], [0.95, 3.637, -11.994], [2.622, 0.03, -11.338], [4.696, 3.728, -11.056], [6.254, 6.209, -10.575], [2.688, 5.906, -10.346], [6.47, 1.904, -10.234], [2.498, 2.392, -10.109], [2.171, 0.387, -9.03], [6.122, 4.158, -8.91], [6.295, 8.158, -8.864], [2.106, 4.138, -8.701], [4.184, 4.179, -7.237], [4.166, 8.372, -7.439], [-0.083, 4.157, -7.395], [0.099, 8.309, -7.481], [4.17, 6.322, -5.886], [4.186, 2.05, -5.875], [0.005, 6.259, -5.93], [-0.001, 2.044, -5.945], [6.262, 2.087, -4.428], [6.262, 6.262, -4.428], [2.087, 2.087, -4.428], [2.087, 6.262, -4.428], [6.262, 4.174, -2.952], [6.262, 0.0, -2.952], [2.087, 4.174, -2.952], [2.087, 0.0, -2.952], [0.0, 8.349, -1.476], [0.0, 4.174, -1.476], [4.174, 8.349, -1.476], [4.174, 4.174, -1.476], [0.0, 2.087, 0.0], [0.0, 6.262, 0.0], [4.174, 2.087, 0.0], [4.174, 6.262, 0.0], [2.087, 6.262, 1.476], [2.087, 2.087, 1.476], [6.262, 6.262, 1.476], [6.262, 2.087, 1.476], [2.087, 0.0, 2.952], [2.087, 4.174, 2.952], [6.262, 0.0, 2.952], [6.262, 4.174, 2.952], [4.174, 4.174, 4.428], [4.174, 8.349, 4.428], [0.0, 4.174, 4.428], [0.0, 0.0, 4.428], [4.171, 6.262, 5.892], [4.168, 2.088, 5.922], [-0.026, 6.26, 5.866], [-0.013, 2.092, 5.932], [6.239, 2.103, 7.436], [6.265, 6.281, 7.364], [2.085, 2.086, 7.423], [2.05, 6.236, 7.32], [2.065, 8.281, 8.817], [6.3, 8.334, 8.898], [2.094, 4.216, 8.865], [6.282, 4.232, 8.891], [4.166, 7.984, 10.292], [4.188, 4.624, 10.334], [0.07, 8.213, 10.448], [0.046, 4.215, 10.426], [2.642, 1.864, 11.569], [0.341, 2.149, 12.142], [3.937, 6.339, 12.478], [0.404, 6.032, 12.483], [6.79, 4.073, 12.671], [4.473, 0.749, 12.764], [1.864, 8.289, 12.77], [7.153, 8.209, 12.806], [3.866, 3.446, 12.701], [6.228, 2.025, 13.419], [6.164, 6.23, 13.259], [2.071, 4.73, 13.321], [1.354, 1.103, 14.688], [1.023, 3.417, 14.948], [5.267, 7.437, 15.007], [1.077, 7.21, 15.217], [5.316, 3.337, 15.149], [7.32, 5.368, 15.129], [3.178, 5.461, 15.138], [3.513, 1.282, 15.294], [7.453, 1.237, 15.223], [1.013, 5.273, 17.057], [7.374, 3.276, 17.079], [1.271, 1.186, 17.049], [7.387, 7.378, 17.044], [5.247, 5.425, 16.983], [3.2, 3.375, 17.0], [5.481, 1.146, 17.128], [3.306, 7.471, 17.03], [7.319, 5.345, 18.856], [5.244, 3.362, 18.776], [7.592, 1.101, 18.83], [5.362, 7.417, 18.87], [3.153, 5.374, 18.792], [1.14, 3.24, 18.844], [3.328, 1.235, 18.817], [1.219, 7.399, 18.818], [5.204, 5.338, 20.639], [3.194, 3.285, 20.626], [5.411, 1.255, 20.495], [3.271, 7.44, 20.609], [1.065, 5.335, 20.636], [7.337, 3.256, 20.53], [1.304, 1.125, 20.651], [7.576, 7.39, 20.624], [2.964, 5.273, 22.59], [1.0, 3.192, 22.43], [3.454, 1.209, 22.5], [1.476, 7.533, 22.619], [7.376, 5.219, 22.593], [5.361, 3.183, 22.532], [7.475, 1.185, 22.288], [5.48, 7.529, 22.292]]}}], "notes_on_the_results": {"notes": ["in cells 1, 2 and 3 the two interfaces together are rich in the semiconductor's anions, as the search could choose among a face's endings and add atoms; a real contact with fewer to draw on could have another barrier", "the chemical potentials given are in the middle of the range that the two crystals allow; the search could add or remove atoms at those, as if from a reservoir, and the interface energy includes what that gained; had the two crystals been their only source, with pure elements left over, the same cells would give about −0.7 J/m², or less if those elements reacted in turn", "in all of its cells the two crystals have mixed, so the interface isn't abrupt: the barrier there is that of the mixed layer found, and not of the contact's own crystal and face, and the interface energy includes the heat of that reaction, as far as this thin cell and short search let it go"]}, "run_times": ["structure search with the learned potential PET-MAD, 4 runs (131 to 139 atoms): 773 to 1,069 s each on 16 vCPUs (AMD EPYC).", "r²SCAN relaxation in our DFT code, 3 runs (131 to 135 atoms): 142 to 215 s each on 16 vCPUs (AMD EPYC).", "r²SCAN single point in our DFT code (131 atoms): 1,519 s on 16 vCPUs (Intel Xeon).", "r²SCAN single point in our DFT code, 2 runs (133 to 135 atoms): 260 to 292 s each on 16 vCPUs (AMD EPYC)."]}